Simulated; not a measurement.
{"formula": "In2PaI4Cl2", "space_group": "C2/m", "property": "effective masses", "method": {"name": "r²SCAN+rVV10 without spin–orbit coupling or phonons, as the bare bands' conductivity masses, averaged over each edge's carriers at 300 K", "program": "The DFT code and BoltzTraP2 26.3.1"}, "notes": ["A carrier's mass is the harmonic mean over directions.", "The distance to the next band is the least at one k-point, among the states within 0.1 eV of the edge.", "A density-of-states mass is that of one band with both spins which would hold as many carriers.", "The moments are held in their order, which a real crystal may have lost at 300 K. Another order, even of nearly the same energy, can halve or double a heavy mass.", "Values are capped at 50 mₑ. A heavier mass is only rough, and the interpolation's noise can make it far too light.", "In reality an actinide's 5f bands are much changed by spin–orbit coupling and by correlation, which are left out, so the figures for any edge that is made of them are only a rough guide.", "Coordinates of k are in the reciprocal axes of the conventional cell.", "The remaining notes are on the crystal's structure and ground state.", "Few compounds of Pa have been made, so a missing competing phase is likelier than usual.", "A partly filled 5f shell has several states in r²SCAN, and a calculation can end in one that is up to 0.1 eV per atom above the lowest, with another gap and another ranking of the magnetic orders.", "r²SCAN puts the filled 5f levels of protactinium too high and the empty ones too low, so the real gap may be much wider than r²SCAN's, as it was by 1.5 to 2 eV in our tests of three dioxides.", "With spin–orbit coupling a gap in r²SCAN+rVV10 is usually too narrow, so it needn't be nearer the real one than the gap without.", "r²SCAN+rVV10 can choose the wrong magnetic order, or give one to a crystal that really has none."], "caution": "Some of these results are doubtful; see the notes after them.", "values": {"electron_mass_mₑ": 5.1, "electron_masses_by_direction_mₑ": {"along b": 2.8, "at 9° from [10−1]": 6.4, "at 29° from [101]": 14}, "electron_density_of_states_mass_mₑ": 4.2, "effective_density_of_conduction_states_at_300_K_per_cm3": 2.2e+20, "conduction_bottom_at": "zone-boundary point k = (1, 0, 0)", "distance_to_the_next_conduction_band_of_its_spin_eV": 0.01, "distance_to_the_conduction_bottom_of_the_other_spin_eV": 0.49, "hole_mass_mₑ": "over 50", "hole_masses_by_direction_mₑ": {"along b": "over 50", "at 9° from a": "over 50", "at 9° from the normal to the ab plane": "over 50"}, "hole_density_of_states_mass_mₑ": 15, "effective_density_of_valence_states_at_300_K_per_cm3": 1.4e+21, "valence_top_at": "Γ", "distance_to_the_next_valence_band_of_its_spin_eV": 1.38, "distance_to_the_valence_top_of_the_other_spin_eV": 1.41}, "structure": {"cell": {"a": 13.04, "b": 8.263, "c": 6.429, "beta": 98.6}, "sites": [["In", "4i", 0.3121, 0, 0.7573], ["Pa", "2a", 0, 0, 0], ["I", "8j", 0.1117, 0.2598, 0.7823], ["Cl", "4i", 0.1527, 0, 0.3067]], "relaxed_in": "r²SCAN+rVV10", "starting_structure": "a calculated one from the Alexandria database"}, "ground_state": {"method": "r²SCAN+rVV10", "program": "dft", "energy_above_hull_meV_per_atom": 48, "magnetic_order": "ferromagnetic", "kind_of_order_is_decided_in_this_method": false}, "notes_on_the_results": {"notes": ["Holes, whose edge lies at Γ: 120 mₑ along b, 170 at 9° from a and 350 at 9° from the normal to the ab plane, with a harmonic mean of 180. Their density-of-states mass, that of one band with both spins which would hold as many carriers as all their valleys do, is 14.9 mₑ. At the edge's own wavevector, the next band of its spin lies 1.87 eV lower. Among the states within 0.1 eV of the edge, that vertical distance falls to about 1.38 eV. The other spin's edge lies about 1.41 eV lower.", "The gap of these bands, 1.03 eV, is well under HSE06's, 2.92, so their edges may be other states than the real ones, or have other shapes.", "The remaining notes are on the crystal's structure and ground state.", "The crystal's relaxation moved far from the starting structure.", "The ground state's moments on protactinium are the spins alone, without the orbital moments that spin–orbit coupling brings. The real moments on protactinium, and their order, may be quite different, or they may vanish.", "The magnetic order is undecided, since the lowest states are too close to rank with confidence.", "The gap depends on the order: in r²SCAN+rVV10 and on the same k-points, another state, with opposed spins and no net moment, has a gap that is 0.06 eV wider."], "on_the_method": {"known_error": "We have no test on magnets or on bands as narrow as its electrons' and holes', whose masses depend strongly on the functional, and whose real carriers often hop as small polarons."}}, "run_times": {"this_property": ["r²SCAN+rVV10 single point with band energies, 5 runs (9 atoms, 144 k-points, spin-polarised): from 19 s (bands at 14 k-points) to 3.0 min (bands at 297 k-points) on 16 vCPUs (Intel Xeon), summing to 5.8 min.", "BoltzTraP2, band interpolation and Boltzmann transport (9 atoms, 6 bands, 326 irreducible k-points): 7 s on 4 vCPUs (AMD EPYC).", "Together these used 94 vCPU-minutes."]}}